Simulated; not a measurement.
{"material": "amorphous Zr₆₃Al₃₇ oxide", "nominal_atomic_percent": {"Al": 13.14, "O": 64.48, "Zr": 22.38}, "how_its_cells_were_made": "The learned potential PET-MAD-S 1.6 cooled 6 melts of about 101 atoms (starting temperature 3300 to 4000 K) at 72 to 88 K/ps, with its pressure corrected to DFT's, to 45% of their starting temperature, and then to 300 K in a few ps. VASP, in r²SCAN+rVV10 without spin, then relaxed each glass's atoms and volume at 0 K. Springs kept the hot anions from pairing. So fast a quench leaves more disorder than a real glass has, and the composition may really crystallise or unmix.", "cell": "Number 3 of 6. One cell's values scatter about the glass's.", "atoms_in_the_cell": {"Al": 14, "O": 65, "Zr": 22}, "structure": {"method": "A learned potential's quench, last relaxed in r²SCAN+rVV10 by our DFT code.", "cubic_cell_side_angstrom": 10.692, "positions_angstrom": {"Al": [[2.67, 9.94, 2.98], [9.62, 7.49, 6.92], [4.22, 4.69, 6.96], [3.76, 2.83, 4.93], [3.14, 1.77, 1.05], [10.28, 4.66, 6.11], [0.61, 3.43, 0.47], [2.95, 4.85, 9.66], [8.7, 10.02, 2.1], [3.01, 7.02, 7.0], [8.86, 1.71, 10.57], [8.64, 2.73, 5.14], [9.01, 2.42, 2.42], [4.6, 5.56, 4.04]], "O": [[4.84, 1.97, 1.59], [9.86, 7.17, 3.63], [5.66, 8.63, 5.82], [10.66, 2.0, 10.42], [9.99, 2.13, 4.05], [0.93, 5.96, 1.84], [3.01, 5.28, 3.09], [3.69, 8.81, 0.88], [8.51, 0.46, 9.31], [6.97, 4.64, 9.66], [7.09, 7.31, 8.76], [7.61, 2.5, 3.62], [10.37, 9.2, 2.01], [9.81, 8.21, 8.5], [6.23, 6.01, 4.79], [4.33, 9.73, 3.48], [10.62, 0.35, 6.72], [4.64, 7.01, 2.89], [4.84, 0.39, 7.4], [0.98, 7.88, 0.04], [0.01, 8.5, 5.99], [8.26, 6.06, 2.0], [7.93, 9.71, 7.14], [4.53, 7.37, 7.93], [3.96, 3.02, 6.67], [0.64, 5.17, 4.86], [1.62, 2.46, 8.18], [4.18, 1.23, 4.46], [2.06, 2.88, 4.51], [1.16, 4.71, 9.99], [5.9, 4.94, 1.21], [3.14, 0.98, 10.16], [7.2, 8.11, 3.49], [8.16, 7.35, 5.93], [1.51, 7.45, 7.88], [6.4, 0.32, 5.21], [1.94, 8.33, 2.94], [6.15, 9.79, 9.27], [5.97, 7.69, 0.51], [6.83, 10.48, 2.43], [9.11, 10.03, 3.97], [10.03, 5.81, 7.41], [7.71, 2.14, 6.56], [8.66, 4.53, 5.29], [2.51, 0.49, 6.65], [2.29, 0.32, 1.68], [5.93, 4.94, 7.25], [10.24, 3.65, 1.91], [10.3, 2.93, 6.45], [9.01, 2.99, 8.96], [4.92, 3.78, 4.12], [4.0, 3.44, 9.73], [7.72, 2.7, 0.85], [2.1, 3.14, 1.38], [3.87, 5.96, 5.74], [9.18, 0.9, 1.51], [2.89, 8.64, 6.14], [8.38, 8.8, 0.68], [0.72, 10.49, 9.11], [1.51, 10.54, 4.23], [2.95, 5.32, 7.97], [9.37, 6.34, 10.42], [3.01, 9.31, 9.01], [3.45, 6.28, 10.56], [6.26, 2.27, 8.84]], "Zr": [[10.04, 7.24, 1.5], [3.43, 1.72, 8.29], [5.86, 3.31, 0.2], [7.57, 9.41, 5.14], [8.14, 9.05, 9.38], [10.52, 1.69, 8.33], [8.02, 6.19, 4.0], [2.84, 6.86, 1.72], [7.25, 6.14, 0.21], [5.63, 8.64, 2.3], [4.22, 10.15, 5.66], [1.93, 9.86, 10.6], [4.73, 8.37, 9.67], [6.78, 0.58, 7.7], [0.19, 8.88, 4.0], [6.2, 6.94, 6.79], [1.24, 4.36, 3.19], [1.33, 9.52, 7.37], [5.91, 1.4, 3.34], [0.81, 1.46, 5.27], [0.36, 6.52, 9.28], [7.42, 3.66, 7.98]]}}, "density": {"method": "The volume that VASP's r²SCAN+rVV10 gave after the learned potential's quench.", "known_error": "It was 4% from the measured density (root mean square) in 45 oxide glasses and dense films.", "g_per_cm3": 4.65}, "thermal_conductivity": {"method": "Calculated by the harmonic theory of Allen and Feldman, in r²SCAN+rVV10 without spin, by our plane-wave PAW DFT code. That relaxed the cell's atoms again at its volume, to 0.003 eV/Å, and found its force constants by perturbation theory, at 500 eV and Γ. They were interpolated to 4×4×4 wavevectors, with the long-ranged forces of the Born charges. A mode's diffusivity sums its couplings to the others by the heat flux, and we gave that sum's delta function a Gaussian's standard deviation of 1.2 meV, which is four spacings of the lower half of the modes. The modes have Bose–Einstein statistics, and the structure is frozen at every temperature. Anharmonicity, the long free paths of sound waves, any electrons' heat and a film's interfaces are left out.", "known_error": "It usually reads low, and it failed its check on films. For about 55 bulk oxide glasses at room temperature, it gave a median 0.8 of the measured value, and 0.65 to 1.1 for eight in ten. About a quarter of those were measured as diffusivities, which we multiplied by our own heat capacities. For 19 oxide and nitride films the median was 0.8 too, but that range was 0.5 to 1.6, and it predicted the changes between one laboratory's films no better than assuming none. In–Zn and In–Ga–Zn oxides read 0.45 to 0.75, and no oxide of Hf or Zr could be checked. Other temperatures are nearly unchecked, and the cold values can be much lower still, as Si₃N₄'s was at 100 K.", "at_300_k_w_per_m_k": 1.06, "along_x_y_and_z_at_300_k_w_per_m_k": [1.02, 1.05, 1.11], "by_temperature_w_per_m_k": {"100 K": 0.482, "150 K": 0.702, "200 K": 0.862, "250 K": 0.978, "300 K": 1.06, "400 K": 1.16, "500 K": 1.22, "600 K": 1.26}}, "dielectric_response": {"method": "Perturbation theory in r²SCAN+rVV10 by our DFT code, on a shifted 2×2×2 mesh, with the ions' part from the harmonic modes at Γ. One soft mode can dominate that part in a cell.", "known_error": "These weren't themselves checked against measurements. In 356 oxide cells both constants were a median 2% above those of a method in VASP, whose static constant erred by about 25% against measured oxides. That one was 1.6 to 1.8 times too high for five of nine films with much La or Zr, and only 0.4 to 0.6 of the four highest measured constants, those of Nb₂O₅, SrTa₂O₆, LaLuO₃ and a bismuth borate.", "electronic_dielectric_constant": 3.98, "static_dielectric_constant": 20.6, "mean_born_charges_e": {"Al": 2.98, "O": -2.33, "Zr": 4.98}}, "run_times": ["r²SCAN+rVV10 relaxation, perturbation theory with a field and Allen–Feldman sums in our DFT code (101 atoms): 464 s on 16 vCPUs (AMD EPYC)."]}